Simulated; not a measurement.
{"formula": "CH5FO4PSc", "space_group": "P2_12_12_1", "property": "infrared spectrum", "method": {"name": "r²SCAN+rVV10, from the harmonic vibrations at Γ and the Born charges, with the response to a field in r²SCAN", "program": "dft", "known_error": "In our tests of r²SCAN on 200 measured infrared and Raman lines of 41 crystals, half of the frequencies were within 1.6% and nine in ten within 7%, soft ones worst, but no intensity was compared with a measurement."}, "notes": ["By symmetry, the optical modes are 39A, seen in Raman spectra alone; and 38B1 + 38B2 + 38B3, seen in both Raman and infrared spectra.", "Only a few kinds of bond are examined in naming a mode's motion, so it may also stretch others.", "The lines are at their harmonic, transverse frequencies. Stability away from Γ wasn't calculated. Intensities are areas, averaged over directions and for a mole of the formula as it's written. A relative one has the largest as 100, and is null where symmetry forbids the line. Brackets give the direction of the field that is absorbed. Only the main shares of the kinetic energy are given.", "Harmonic stretches of bonds to H lie several per cent above the real ones.", "The remaining notes are on the crystal's structure and ground state.", "The gap in r²SCAN+rVV10 is typically 20 to 30% too narrow, by our tests."], "caution": "Some of these results are doubtful; see the notes after them.", "structure": {"cell": {"a": 7.41, "b": 8.061, "c": 8.557}, "sites": [["Sc", "4a", 0.1358, 0.2427, 0.482], ["H", "4a", 0.0311, 0.0176, 0.2425], ["H", "4a", 0.0548, 0.1864, 0.9329], ["H", "4a", 0.1823, 0.3161, 0.0606], ["H", "4a", 0.2131, 0.7789, 0.3965], ["H", "4a", 0.2413, 0.0343, 0.2175], ["C", "4a", 0.1628, 0.2782, 0.9393], ["P", "4a", 0.1098, 0.4554, 0.8235], ["O", "4a", 0.0631, 0.0356, 0.611], ["O", "4a", 0.0733, 0.4036, 0.6549], ["O", "4a", 0.1383, 0.0752, 0.2789], ["O", "4a", 0.2293, 0.4243, 0.3329], ["F", "4a", 0.121, 0.7819, 0.0873]], "relaxed_in": "r²SCAN+rVV10", "starting_structure": "a measured one from the Crystallography Open Database"}, "values": {"infrared_active_lines": 114, "strongest_line_cm-1": 1022, "its_intensity_km_per_mol": 974, "total_intensity_km_per_mol": 8207, "highest_polar_longitudinal_frequency_cm-1": 3665, "lines": [{"frequency_cm-1": 62, "symmetry": "A", "relative_intensity": null, "raman_active": true, "kinetic_energy": "O 28%, C 20%, P 18%", "motion": "shifts CH₃PO₃ groups"}, {"frequency_cm-1": 70, "symmetry": "A", "relative_intensity": null, "raman_active": true, "kinetic_energy": "O 49%, P 27%", "motion": "shifts CH₃PO₃ groups"}, {"frequency_cm-1": 83, "symmetry": "B3 (∥ a)", "relative_intensity": 2, "raman_active": true, "kinetic_energy": "O 44%, C 26%", "motion": "turns CH₃PO₃ groups"}, {"frequency_cm-1": 85, "symmetry": "B3 (∥ a)", "relative_intensity": 0, "raman_active": true, "kinetic_energy": "O 57%, Sc 18%"}, {"frequency_cm-1": 91, "symmetry": "A", "relative_intensity": null, "raman_active": true, "kinetic_energy": "O 38%, Sc 29%"}, {"frequency_cm-1": 100, "symmetry": "B1 (∥ c)", "relative_intensity": 0, "raman_active": true, "kinetic_energy": "O 51%, C 20%"}, {"frequency_cm-1": 100, "symmetry": "B2 (∥ b)", "relative_intensity": 0, "raman_active": true, "kinetic_energy": "O 72%"}, {"frequency_cm-1": 106, "symmetry": "A", "relative_intensity": null, "raman_active": true, "kinetic_energy": "O 78%"}, {"frequency_cm-1": 107, "symmetry": "B3 (∥ a)", "relative_intensity": 0, "raman_active": true, "kinetic_energy": "O 63%, C 22%", "motion": "turns CH₃PO₃ groups"}, {"frequency_cm-1": 115, "symmetry": "B2 (∥ b)", "relative_intensity": 0, "raman_active": true, "kinetic_energy": "O 42%, F 25%, P 19%"}, {"frequency_cm-1": 117, "symmetry": "B1 (∥ c)", "relative_intensity": 0, "raman_active": true, "kinetic_energy": "O 41%, P 17%"}, {"frequency_cm-1": 122, "symmetry": "B3 (∥ a)", "relative_intensity": 1, "raman_active": true, "kinetic_energy": "O 37%, F 23%, P 19%"}, {"frequency_cm-1": 124, "symmetry": "B1 (∥ c)", "relative_intensity": 0, "raman_active": true, "kinetic_energy": "O 66%, P 17%"}, {"frequency_cm-1": 126, "symmetry": "B2 (∥ b)", "relative_intensity": 0, "raman_active": true, "kinetic_energy": "O 47%, C 23%"}, {"frequency_cm-1": 127, "symmetry": "A", "relative_intensity": null, "raman_active": true, "kinetic_energy": "O 52%, F 28%"}, {"frequency_cm-1": 137, "symmetry": "B1 (∥ c)", "relative_intensity": 0, "raman_active": true, "kinetic_energy": "O 56%, C 15%"}, {"frequency_cm-1": 141, "symmetry": "B3 (∥ a)", "relative_intensity": 6, "raman_active": true, "kinetic_energy": "O 66%"}, {"frequency_cm-1": 146, "symmetry": "B2 (∥ b)", "relative_intensity": 0, "raman_active": true, "kinetic_energy": "O 63%, C 18%"}, {"frequency_cm-1": 148, "symmetry": "B1 (∥ c)", "relative_intensity": 0, "raman_active": true, "kinetic_energy": "O 55%, F 21%"}, {"frequency_cm-1": 152, "symmetry": "B2 (∥ b)", "relative_intensity": 2, "raman_active": true, "kinetic_energy": "C 28%, O 28%, F 19%"}, {"frequency_cm-1": 158, "symmetry": "A", "relative_intensity": null, "raman_active": true, "kinetic_energy": "O 36%, Sc 32%"}, {"frequency_cm-1": 170, "symmetry": "B1 (∥ c)", "relative_intensity": 0, "raman_active": true, "kinetic_energy": "F 50%, O 34%"}, {"frequency_cm-1": 171, "symmetry": "A", "relative_intensity": null, "raman_active": true, "kinetic_energy": "O 51%, Sc 28%"}, {"frequency_cm-1": 174, "symmetry": "B3 (∥ a)", "relative_intensity": 1, "raman_active": true, "kinetic_energy": "Sc 38%, O 38%"}, {"frequency_cm-1": 176, "symmetry": "B2 (∥ b)", "relative_intensity": 0, "raman_active": true, "kinetic_energy": "O 80%", "motion": "shifts H₂O groups"}, {"frequency_cm-1": 178, "symmetry": "B3 (∥ a)", "relative_intensity": 0, "raman_active": true, "kinetic_energy": "O 57%, Sc 20%"}, {"frequency_cm-1": 181, "symmetry": "B2 (∥ b)", "relative_intensity": 0, "raman_active": true, "kinetic_energy": "F 51%, O 18%"}, {"frequency_cm-1": 184, "symmetry": "B1 (∥ c)", "relative_intensity": 0, "raman_active": true, "kinetic_energy": "O 56%, C 20%"}, {"frequency_cm-1": 191, "symmetry": "A", "relative_intensity": null, "raman_active": true, "kinetic_energy": "O 44%, C 31%"}, {"frequency_cm-1": 193, "symmetry": "B3 (∥ a)", "relative_intensity": 0, "raman_active": true, "kinetic_energy": "O 35%, Sc 26%, F 16%"}, {"frequency_cm-1": 198, "symmetry": "A", "relative_intensity": null, "raman_active": true, "kinetic_energy": "O 42%, Sc 33%"}, {"frequency_cm-1": 199, "symmetry": "B2 (∥ b)", "relative_intensity": 3, "raman_active": true, "kinetic_energy": "O 50%, F 22%"}, {"frequency_cm-1": 206, "symmetry": "B1 (∥ c)", "relative_intensity": 5, "raman_active": true, "kinetic_energy": "F 37%, Sc 28%, O 23%"}, {"frequency_cm-1": 210, "symmetry": "A", "relative_intensity": null, "raman_active": true, "kinetic_energy": "F 38%, O 28%, Sc 26%"}, {"frequency_cm-1": 216, "symmetry": "B3 (∥ a)", "relative_intensity": 0, "raman_active": true, "kinetic_energy": "F 34%, O 25%, Sc 15%"}, {"frequency_cm-1": 218, "symmetry": "B2 (∥ b)", "relative_intensity": 4, "raman_active": true, "kinetic_energy": "O 41%, F 28%, Sc 21%"}, {"frequency_cm-1": 242, "symmetry": "B1 (∥ c)", "relative_intensity": 0, "raman_active": true, "kinetic_energy": "O 78%", "motion": "turns CH₃PO₃ groups"}, {"frequency_cm-1": 257, "symmetry": "A", "relative_intensity": null, "raman_active": true, "kinetic_energy": "H 70%", "motion": "bends CH₃PO₃ groups"}, {"frequency_cm-1": 258, "symmetry": "B3 (∥ a)", "relative_intensity": 2, "raman_active": true, "kinetic_energy": "H 80%", "motion": "bends CH₃PO₃ groups"}, {"frequency_cm-1": 266, "symmetry": "B3 (∥ a)", "relative_intensity": 2, "raman_active": true, "kinetic_energy": "F 73%, Sc 15%"}, {"frequency_cm-1": 268, "symmetry": "A", "relative_intensity": null, "raman_active": true, "kinetic_energy": "F 49%, H 24%"}, {"frequency_cm-1": 281, "symmetry": "B1 (∥ c)", "relative_intensity": 0, "raman_active": true, "kinetic_energy": "O 30%, Sc 23%, C 19%", "motion": "bends CH₃PO₃ groups"}, {"frequency_cm-1": 286, "symmetry": "B3 (∥ a)", "relative_intensity": 8, "raman_active": true, "kinetic_energy": "O 30%, Sc 26%, H 23%"}, {"frequency_cm-1": 286, "symmetry": "B2 (∥ b)", "relative_intensity": 0, "raman_active": true, "kinetic_energy": "H 95%", "motion": "bends CH₃PO₃ groups"}, {"frequency_cm-1": 289, "symmetry": "B1 (∥ c)", "relative_intensity": 0, "raman_active": true, "kinetic_energy": "H 92%", "motion": "bends CH₃PO₃ groups"}, {"frequency_cm-1": 290, "symmetry": "A", "relative_intensity": null, "raman_active": true, "kinetic_energy": "O 46%, F 19%, H 19%"}, {"frequency_cm-1": 292, "symmetry": "A", "relative_intensity": null, "raman_active": true, "kinetic_energy": "O 52%, F 23%, Sc 17%"}, {"frequency_cm-1": 301, "symmetry": "B2 (∥ b)", "relative_intensity": 0, "raman_active": true, "kinetic_energy": "O 55%, Sc 25%"}, {"frequency_cm-1": 309, "symmetry": "B3 (∥ a)", "relative_intensity": 0, "raman_active": true, "kinetic_energy": "O 64%", "motion": "bends CH₃PO₃ groups"}, {"frequency_cm-1": 313, "symmetry": "B1 (∥ c)", "relative_intensity": 11, "raman_active": true, "kinetic_energy": "O 58%, Sc 19%"}, {"frequency_cm-1": 321, "symmetry": "B2 (∥ b)", "relative_intensity": 2, "raman_active": true, "kinetic_energy": "O 56%, H 20%, C 18%", "motion": "bends CH₃PO₃ groups"}, {"frequency_cm-1": 325, "symmetry": "B2 (∥ b)", "relative_intensity": 4, "raman_active": true, "kinetic_energy": "O 61%", "motion": "bends CH₃PO₃ groups"}, {"frequency_cm-1": 328, "symmetry": "A", "relative_intensity": null, "raman_active": true, "kinetic_energy": "O 65%", "motion": "bends CH₃PO₃ groups"}, {"frequency_cm-1": 332, "symmetry": "B1 (∥ c)", "relative_intensity": 5, "raman_active": true, "kinetic_energy": "O 62%, H 15%", "motion": "bends CH₃PO₃ groups"}, {"frequency_cm-1": 336, "symmetry": "B3 (∥ a)", "relative_intensity": 6, "raman_active": true, "kinetic_energy": "O 56%", "motion": "bends CH₃PO₃ groups"}, {"frequency_cm-1": 347, "symmetry": "A", "relative_intensity": null, "raman_active": true, "kinetic_energy": "O 64%, H 15%", "motion": "bends CH₃PO₃ groups"}, {"frequency_cm-1": 372, "symmetry": "B3 (∥ a)", "relative_intensity": 1, "raman_active": true, "kinetic_energy": "O 70%, P 16%"}, {"frequency_cm-1": 381, "symmetry": "B1 (∥ c)", "relative_intensity": 18, "raman_active": true, "kinetic_energy": "O 61%, Sc 25%", "motion": "stretches Sc–O"}, {"frequency_cm-1": 388, "symmetry": "B2 (∥ b)", "relative_intensity": 5, "raman_active": true, "kinetic_energy": "O 63%, Sc 26%", "motion": "shifts H₂O groups"}, {"frequency_cm-1": 400, "symmetry": "B2 (∥ b)", "relative_intensity": 36, "raman_active": true, "kinetic_energy": "Sc 46%, O 39%", "motion": "stretches Sc–O"}, {"frequency_cm-1": 411, "symmetry": "B3 (∥ a)", "relative_intensity": 0, "raman_active": true, "kinetic_energy": "O 46%, Sc 28%", "motion": "stretches Sc–O"}, {"frequency_cm-1": 412, "symmetry": "A", "relative_intensity": null, "raman_active": true, "kinetic_energy": "O 54%, Sc 27%", "motion": "stretches Sc–O"}, {"frequency_cm-1": 413, "symmetry": "B1 (∥ c)", "relative_intensity": 13, "raman_active": true, "kinetic_energy": "Sc 45%, O 32%", "motion": "stretches Sc–O"}, {"frequency_cm-1": 432, "symmetry": "B1 (∥ c)", "relative_intensity": 5, "raman_active": true, "kinetic_energy": "Sc 61%, H 16%", "motion": "stretches Sc–F"}, {"frequency_cm-1": 446, "symmetry": "B2 (∥ b)", "relative_intensity": 5, "raman_active": true, "kinetic_energy": "Sc 55%, F 20%", "motion": "stretches Sc–F"}, {"frequency_cm-1": 459, "symmetry": "A", "relative_intensity": null, "raman_active": true, "kinetic_energy": "H 49%, F 22%, O 17%"}, {"frequency_cm-1": 467, "symmetry": "B3 (∥ a)", "relative_intensity": 49, "raman_active": true, "kinetic_energy": "F 65%, Sc 21%", "motion": "stretches Sc–F"}, {"frequency_cm-1": 468, "symmetry": "B2 (∥ b)", "relative_intensity": 6, "raman_active": true, "kinetic_energy": "H 69%", "motion": "turns H₂O groups"}, {"frequency_cm-1": 472, "symmetry": "A", "relative_intensity": null, "raman_active": true, "kinetic_energy": "F 50%, H 31%", "motion": "stretches Sc–F"}, {"frequency_cm-1": 483, "symmetry": "B1 (∥ c)", "relative_intensity": 1, "raman_active": true, "kinetic_energy": "O 59%, P 18%", "motion": "bends CH₃PO₃ groups"}, {"frequency_cm-1": 485, "symmetry": "B3 (∥ a)", "relative_intensity": 1, "raman_active": true, "kinetic_energy": "O 48%, H 27%", "motion": "bends CH₃PO₃ groups"}, {"frequency_cm-1": 486, "symmetry": "B2 (∥ b)", "relative_intensity": 17, "raman_active": true, "kinetic_energy": "O 45%, H 19%", "motion": "bends CH₃PO₃ groups"}, {"frequency_cm-1": 487, "symmetry": "A", "relative_intensity": null, "raman_active": true, "kinetic_energy": "O 57%, H 18%", "motion": "bends CH₃PO₃ groups"}, {"frequency_cm-1": 499, "symmetry": "B2 (∥ b)", "relative_intensity": 0, "raman_active": true, "kinetic_energy": "F 46%, O 26%", "motion": "stretches Sc–F"}, {"frequency_cm-1": 502, "symmetry": "B1 (∥ c)", "relative_intensity": 16, "raman_active": true, "kinetic_energy": "H 57%, O 16%", "motion": "turns H₂O groups"}, {"frequency_cm-1": 507, "symmetry": "B1 (∥ c)", "relative_intensity": 6, "raman_active": true, "kinetic_energy": "F 48%, O 27%", "motion": "stretches Sc–F"}, {"frequency_cm-1": 512, "symmetry": "B3 (∥ a)", "relative_intensity": 1, "raman_active": true, "kinetic_energy": "H 49%, O 41%"}, {"frequency_cm-1": 522, "symmetry": "A", "relative_intensity": null, "raman_active": true, "kinetic_energy": "O 57%, P 18%", "motion": "bends CH₃PO₃ groups"}, {"frequency_cm-1": 524, "symmetry": "B1 (∥ c)", "relative_intensity": 0, "raman_active": true, "kinetic_energy": "O 39%, H 28%, P 17%"}, {"frequency_cm-1": 533, "symmetry": "B3 (∥ a)", "relative_intensity": 0, "raman_active": true, "kinetic_energy": "O 53%, H 18%", "motion": "bends CH₃PO₃ groups"}, {"frequency_cm-1": 534, "symmetry": "B2 (∥ b)", "relative_intensity": 0, "raman_active": true, "kinetic_energy": "O 48%, F 22%", "motion": "bends CH₃PO₃ groups"}, {"frequency_cm-1": 541, "symmetry": "A", "relative_intensity": null, "raman_active": true, "kinetic_energy": "O 59%, P 17%", "motion": "bends CH₃PO₃ groups"}, {"frequency_cm-1": 546, "symmetry": "B3 (∥ a)", "relative_intensity": 2, "raman_active": true, "kinetic_energy": "O 50%, H 24%", "motion": "bends CH₃PO₃ groups"}, {"frequency_cm-1": 555, "symmetry": "B1 (∥ c)", "relative_intensity": 0, "raman_active": true, "kinetic_energy": "O 47%", "motion": "bends CH₃PO₃ groups"}, {"frequency_cm-1": 561, "symmetry": "B2 (∥ b)", "relative_intensity": 3, "raman_active": true, "kinetic_energy": "O 48%, P 15%", "motion": "bends CH₃PO₃ groups"}, {"frequency_cm-1": 645, "symmetry": "B1 (∥ c)", "relative_intensity": 10, "raman_active": true, "kinetic_energy": "H 95%", "motion": "turns H₂O groups"}, {"frequency_cm-1": 647, "symmetry": "A", "relative_intensity": null, "raman_active": true, "kinetic_energy": "H 95%", "motion": "turns H₂O groups"}, {"frequency_cm-1": 660, "symmetry": "B2 (∥ b)", "relative_intensity": 15, "raman_active": true, "kinetic_energy": "H 94%", "motion": "turns H₂O groups"}, {"frequency_cm-1": 666, "symmetry": "B3 (∥ a)", "relative_intensity": 0, "raman_active": true, "kinetic_energy": "H 88%", "motion": "turns H₂O groups"}, {"frequency_cm-1": 681, "symmetry": "A", "relative_intensity": null, "raman_active": true, "kinetic_energy": "H 88%", "motion": "turns H₂O groups"}, {"frequency_cm-1": 688, "symmetry": "B2 (∥ b)", "relative_intensity": 2, "raman_active": true, "kinetic_energy": "H 89%", "motion": "turns H₂O groups"}, {"frequency_cm-1": 688, "symmetry": "B3 (∥ a)", "relative_intensity": 14, "raman_active": true, "kinetic_energy": "H 89%", "motion": "turns H₂O groups"}, {"frequency_cm-1": 692, "symmetry": "B1 (∥ c)", "relative_intensity": 2, "raman_active": true, "kinetic_energy": "H 85%", "motion": "turns H₂O groups"}, {"frequency_cm-1": 785, "symmetry": "A", "relative_intensity": null, "raman_active": true, "kinetic_energy": "C 39%, P 33%, H 15%", "motion": "stretches C–P"}, {"frequency_cm-1": 792, "symmetry": "B2 (∥ b)", "relative_intensity": 6, "raman_active": true, "kinetic_energy": "C 37%, P 35%", "motion": "stretches C–P"}, {"frequency_cm-1": 795, "symmetry": "B1 (∥ c)", "relative_intensity": 5, "raman_active": true, "kinetic_energy": "C 36%, P 34%", "motion": "stretches C–P"}, {"frequency_cm-1": 804, "symmetry": "B3 (∥ a)", "relative_intensity": 0, "raman_active": true, "kinetic_energy": "C 33%, P 32%, O 20%", "motion": "stretches C–P"}, {"frequency_cm-1": 889, "symmetry": "B2 (∥ b)", "relative_intensity": 0, "raman_active": true, "kinetic_energy": "H 67%, C 23%", "motion": "bends CH₃PO₃ groups"}, {"frequency_cm-1": 890, "symmetry": "B1 (∥ c)", "relative_intensity": 0, "raman_active": true, "kinetic_energy": "H 67%, C 22%", "motion": "bends CH₃PO₃ groups"}, {"frequency_cm-1": 895, "symmetry": "B3 (∥ a)", "relative_intensity": 0, "raman_active": true, "kinetic_energy": "H 64%, C 22%", "motion": "bends CH₃PO₃ groups"}, {"frequency_cm-1": 896, "symmetry": "A", "relative_intensity": null, "raman_active": true, "kinetic_energy": "H 65%, C 22%", "motion": "bends CH₃PO₃ groups"}, {"frequency_cm-1": 902, "symmetry": "B1 (∥ c)", "relative_intensity": 0, "raman_active": true, "kinetic_energy": "H 69%, C 22%", "motion": "bends CH₃PO₃ groups"}, {"frequency_cm-1": 903, "symmetry": "B2 (∥ b)", "relative_intensity": 0, "raman_active": true, "kinetic_energy": "H 69%, C 21%", "motion": "bends CH₃PO₃ groups"}, {"frequency_cm-1": 906, "symmetry": "A", "relative_intensity": null, "raman_active": true, "kinetic_energy": "H 70%, C 21%", "motion": "bends CH₃PO₃ groups"}, {"frequency_cm-1": 909, "symmetry": "B3 (∥ a)", "relative_intensity": 0, "raman_active": true, "kinetic_energy": "H 68%, C 21%", "motion": "bends CH₃PO₃ groups"}, {"frequency_cm-1": 1005, "symmetry": "B1 (∥ c)", "relative_intensity": 4, "raman_active": true, "kinetic_energy": "O 74%, P 23%", "motion": "stretches P–O"}, {"frequency_cm-1": 1007, "symmetry": "B2 (∥ b)", "relative_intensity": 53, "raman_active": true, "kinetic_energy": "O 76%, P 21%", "motion": "stretches P–O"}, {"frequency_cm-1": 1020, "symmetry": "A", "relative_intensity": null, "raman_active": true, "kinetic_energy": "O 63%, P 35%", "motion": "stretches P–O"}, {"frequency_cm-1": 1022, "symmetry": "B3 (∥ a)", "relative_intensity": 100, "raman_active": true, "kinetic_energy": "O 54%, P 43%", "motion": "stretches P–O antisymmetrically"}, {"frequency_cm-1": 1022, "symmetry": "A", "relative_intensity": null, "raman_active": true, "kinetic_energy": "O 62%, P 35%", "motion": "stretches P–O"}, {"frequency_cm-1": 1030, "symmetry": "B3 (∥ a)", "relative_intensity": 1, "raman_active": true, "kinetic_energy": "O 77%, P 19%", "motion": "stretches P–O symmetrically"}, {"frequency_cm-1": 1038, "symmetry": "B2 (∥ b)", "relative_intensity": 2, "raman_active": true, "kinetic_energy": "O 61%, P 38%", "motion": "stretches P–O antisymmetrically"}, {"frequency_cm-1": 1054, "symmetry": "B1 (∥ c)", "relative_intensity": 24, "raman_active": true, "kinetic_energy": "O 61%, P 37%", "motion": "stretches P–O antisymmetrically"}, {"frequency_cm-1": 1068, "symmetry": "A", "relative_intensity": null, "raman_active": true, "kinetic_energy": "O 69%, P 29%", "motion": "stretches P–O"}, {"frequency_cm-1": 1099, "symmetry": "B1 (∥ c)", "relative_intensity": 65, "raman_active": true, "kinetic_energy": "O 61%, P 37%", "motion": "stretches P–O antisymmetrically"}, {"frequency_cm-1": 1108, "symmetry": "B2 (∥ b)", "relative_intensity": 23, "raman_active": true, "kinetic_energy": "O 61%, P 37%", "motion": "stretches P–O antisymmetrically"}, {"frequency_cm-1": 1149, "symmetry": "B3 (∥ a)", "relative_intensity": 0, "raman_active": true, "kinetic_energy": "O 57%, P 39%", "motion": "stretches P–O antisymmetrically"}, {"frequency_cm-1": 1323, "symmetry": "A", "relative_intensity": null, "raman_active": true, "kinetic_energy": "H 78%, C 21%", "motion": "bends CH₃PO₃ groups"}, {"frequency_cm-1": 1323, "symmetry": "B3 (∥ a)", "relative_intensity": 0, "raman_active": true, "kinetic_energy": "H 78%, C 21%", "motion": "bends CH₃PO₃ groups"}, {"frequency_cm-1": 1328, "symmetry": "B2 (∥ b)", "relative_intensity": 4, "raman_active": true, "kinetic_energy": "H 78%, C 21%", "motion": "bends CH₃PO₃ groups"}, {"frequency_cm-1": 1329, "symmetry": "B1 (∥ c)", "relative_intensity": 1, "raman_active": true, "kinetic_energy": "H 78%, C 21%", "motion": "bends CH₃PO₃ groups"}, {"frequency_cm-1": 1436, "symmetry": "B1 (∥ c)", "relative_intensity": 0, "raman_active": true, "kinetic_energy": "H 96%", "motion": "bends CH₃PO₃ groups"}, {"frequency_cm-1": 1437, "symmetry": "B2 (∥ b)", "relative_intensity": 0, "raman_active": true, "kinetic_energy": "H 96%", "motion": "bends CH₃PO₃ groups"}, {"frequency_cm-1": 1447, "symmetry": "A", "relative_intensity": null, "raman_active": true, "kinetic_energy": "H 96%", "motion": "bends CH₃PO₃ groups"}, {"frequency_cm-1": 1448, "symmetry": "B3 (∥ a)", "relative_intensity": 0, "raman_active": true, "kinetic_energy": "H 96%", "motion": "bends CH₃PO₃ groups"}, {"frequency_cm-1": 1449, "symmetry": "B2 (∥ b)", "relative_intensity": 0, "raman_active": true, "kinetic_energy": "H 96%", "motion": "bends CH₃PO₃ groups"}, {"frequency_cm-1": 1449, "symmetry": "B1 (∥ c)", "relative_intensity": 0, "raman_active": true, "kinetic_energy": "H 96%", "motion": "bends CH₃PO₃ groups"}, {"frequency_cm-1": 1463, "symmetry": "A", "relative_intensity": null, "raman_active": true, "kinetic_energy": "H 96%", "motion": "bends CH₃PO₃ groups"}, {"frequency_cm-1": 1465, "symmetry": "B3 (∥ a)", "relative_intensity": 0, "raman_active": true, "kinetic_energy": "H 96%", "motion": "bends CH₃PO₃ groups"}, {"frequency_cm-1": 1645, "symmetry": "A", "relative_intensity": null, "raman_active": true, "kinetic_energy": "H 93%", "motion": "bends H₂O groups"}, {"frequency_cm-1": 1648, "symmetry": "B2 (∥ b)", "relative_intensity": 6, "raman_active": true, "kinetic_energy": "H 93%", "motion": "bends H₂O groups"}, {"frequency_cm-1": 1652, "symmetry": "B1 (∥ c)", "relative_intensity": 7, "raman_active": true, "kinetic_energy": "H 93%", "motion": "bends H₂O groups"}, {"frequency_cm-1": 1653, "symmetry": "B3 (∥ a)", "relative_intensity": 0, "raman_active": true, "kinetic_energy": "H 93%", "motion": "bends H₂O groups"}, {"frequency_cm-1": 3031, "symmetry": "A", "relative_intensity": null, "raman_active": true, "kinetic_energy": "H 97%", "motion": "stretches C–H symmetrically"}, {"frequency_cm-1": 3031, "symmetry": "B3 (∥ a)", "relative_intensity": 0, "raman_active": true, "kinetic_energy": "H 97%", "motion": "stretches C–H symmetrically"}, {"frequency_cm-1": 3031, "symmetry": "B1 (∥ c)", "relative_intensity": 0, "raman_active": true, "kinetic_energy": "H 97%", "motion": "stretches C–H symmetrically"}, {"frequency_cm-1": 3032, "symmetry": "B2 (∥ b)", "relative_intensity": 0, "raman_active": true, "kinetic_energy": "H 97%", "motion": "stretches C–H symmetrically"}, {"frequency_cm-1": 3122, "symmetry": "B1 (∥ c)", "relative_intensity": 0, "raman_active": true, "kinetic_energy": "H 91%", "motion": "stretches C–H antisymmetrically"}, {"frequency_cm-1": 3122, "symmetry": "A", "relative_intensity": null, "raman_active": true, "kinetic_energy": "H 91%", "motion": "stretches C–H antisymmetrically"}, {"frequency_cm-1": 3122, "symmetry": "B2 (∥ b)", "relative_intensity": 0, "raman_active": true, "kinetic_energy": "H 91%", "motion": "stretches C–H antisymmetrically"}, {"frequency_cm-1": 3122, "symmetry": "B3 (∥ a)", "relative_intensity": 0, "raman_active": true, "kinetic_energy": "H 91%", "motion": "stretches C–H antisymmetrically"}, {"frequency_cm-1": 3128, "symmetry": "B3 (∥ a)", "relative_intensity": 0, "raman_active": true, "kinetic_energy": "H 91%", "motion": "stretches C–H antisymmetrically"}, {"frequency_cm-1": 3128, "symmetry": "A", "relative_intensity": null, "raman_active": true, "kinetic_energy": "H 91%", "motion": "stretches C–H antisymmetrically"}, {"frequency_cm-1": 3129, "symmetry": "B2 (∥ b)", "relative_intensity": 0, "raman_active": true, "kinetic_energy": "H 91%", "motion": "stretches C–H antisymmetrically"}, {"frequency_cm-1": 3129, "symmetry": "B1 (∥ c)", "relative_intensity": 0, "raman_active": true, "kinetic_energy": "H 91%", "motion": "stretches C–H antisymmetrically"}, {"frequency_cm-1": 3361, "symmetry": "A", "relative_intensity": null, "raman_active": true, "kinetic_energy": "H 94%", "motion": "stretches O–H"}, {"frequency_cm-1": 3362, "symmetry": "B1 (∥ c)", "relative_intensity": 44, "raman_active": true, "kinetic_energy": "H 94%", "motion": "stretches O–H"}, {"frequency_cm-1": 3375, "symmetry": "B2 (∥ b)", "relative_intensity": 22, "raman_active": true, "kinetic_energy": "H 94%", "motion": "stretches O–H"}, {"frequency_cm-1": 3378, "symmetry": "B3 (∥ a)", "relative_intensity": 98, "raman_active": true, "kinetic_energy": "H 94%", "motion": "stretches O–H"}, {"frequency_cm-1": 3648, "symmetry": "B2 (∥ b)", "relative_intensity": 9, "raman_active": true, "kinetic_energy": "H 94%", "motion": "stretches O–H"}, {"frequency_cm-1": 3648, "symmetry": "A", "relative_intensity": null, "raman_active": true, "kinetic_energy": "H 94%", "motion": "stretches O–H"}, {"frequency_cm-1": 3652, "symmetry": "B3 (∥ a)", "relative_intensity": 57, "raman_active": true, "kinetic_energy": "H 94%", "motion": "stretches O–H"}, {"frequency_cm-1": 3653, "symmetry": "B1 (∥ c)", "relative_intensity": 7, "raman_active": true, "kinetic_energy": "H 94%", "motion": "stretches O–H"}]}, "ground_state": {"method": "r²SCAN+rVV10", "program": "dft", "energy_above_hull_meV_per_atom": 32, "magnetic_order": "none"}, "notes_on_the_results": {"notes": ["The second strongest line, at 3378 cm⁻¹, is 98% as strong as the strongest, so a small error could make them change places.", "The Born charges, as means over directions and each element's atoms, are 3.91 for Sc, 0.29 for H, −0.50 for C, 3.39 for P, −1.73 for O and −1.31 for F. A line's dipole needn't follow from the mean Born charges, since their principal values run from −0.04 to 1.28 for H, from 2.72 to 3.96 for P, from −3.42 to −0.86 for O and from −2.24 to −0.76 for F."]}, "run_times": {"this_property": ["r²SCAN+rVV10 finite-difference Γ-point phonons with their ground state (52 atoms, 3×3×3 k-mesh): 17 min on 16 vCPUs (Intel Xeon).", "r²SCAN DFPT permittivity and Born charges with their ground state (52 atoms, 3×3×3 k-mesh, further k-points of its own for the field's response): 43 s on 16 vCPUs (Intel Xeon).", "Together these used 4.7 vCPU-hours."]}}